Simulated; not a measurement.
{"formula": "TlInSe2", "space_group": "I4/mcm", "property": "the elastic constants, and the bulk, shear and Young's moduli", "method": {"name": "small strains, starting from the crystal as relaxed in vdW-DF2", "program": "VASP 6.6.1", "run_in": "vdW-DF2", "as_run": ["VASP strained the relaxed crystal, in vdW-DF2."], "in_general": "The cell is strained slightly along each independent direction, its atoms are relaxed, and the elastic constants are read from the stresses, in the ground state's own method and magnetic order. The moduli are Hill's means for a dense polycrystal at 0 K. They say how a perfect crystal gives at first, and nothing of when it yields or breaks. Our DFT code, VASP or ABINIT gives the forces and stresses, and our own scripts fit the constants to them. Outside our DFT code they also relax the atoms, and they correct VASP's stress for its cutoff.", "caveats": ["The moduli of chains, molecules or separate atoms can depend strongly on how dispersion forces are treated. In our tests on seven such crystals, rVV10 multiplied r²SCAN's bulk modulus by 1.0 to 2.1, most in a noble gas and least in those with hydrogen bonds."]}, "notes": ["VASP strained the relaxed crystal, in vdW-DF2.", "The moduli of chains, molecules or separate atoms can depend strongly on how dispersion forces are treated. In our tests on seven such crystals, rVV10 multiplied r²SCAN's bulk modulus by 1.0 to 2.1, most in a noble gas and least in those with hydrogen bonds."], "values": {"bulk_modulus_in_GPa": 22, "shear_modulus_in_GPa": 10, "Young's_modulus_in_GPa": 25}, "structure": {"cell": {"a": 8.527, "c": 7.212}, "sites": [["Tl", "4a", 0, 0, 0.25], ["In", "4b", 0, 0.5, 0.25], ["Se", "8h", 0.1693, 0.6693, 0]], "relaxed_in": "vdW-DF2", "starting_structure": "a measured one from the Crystallography Open Database"}, "notes_on_the_results": {"notes": ["Elastic constants in GPa (atoms relaxed under strains of about 1%, x along a and y in the plane of a and b): C₁₁ = 32.8, C₁₂ = 15.3, C₁₃ = 11.7, C₃₃ = 60.7, C₄₄ = 7.1, C₆₆ = 8.3.", "A polycrystal, by Hill's mean: bulk modulus 22.1 GPa, shear modulus 9.6 GPa, Young's modulus 25.1 GPa, Poisson's ratio 0.31."]}, "run_times": {"this_calculation": ["The learned potential PET-OMat, finite-difference Hessian to precondition DFT's relaxation, 5 runs (8 atoms): 8 to 11 s each on 4 vCPUs (AMD EPYC), summing to 52 s.", "VASP, vdW-DF2 relaxation in a fixed cell for the elastic constants, 5 runs (8 atoms, 192 k-points): from 95 s (2 steps) to 15 min (7 steps) on 16 vCPUs, summing to 32 min.", "VASP, vdW-DF2 single point for the elastic constants (8 atoms, 192 k-points): 87 s on 16 vCPUs (Intel Xeon).", "Together these used 9.0 vCPU-hours."]}}